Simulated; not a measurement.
{"material": "Pt₂Ge on diamond(110)", "family": "contacts to diamond", "design": {"semiconductor": "diamond", "face": "(110)", "contact": "Pt2Ge", "termination": null}, "name": "Pt₂Ge on diamond(110)", "semiconductor": "diamond", "semiconductor_face": "(110)", "contact": "Pt2Ge", "contact_structure": "Fe₂P type", "contact_space_group": "P-62m", "spin": "none, so any magnetic order is left out", "terminating_element": null, "segregated_element": null, "method": "Periodic cells of alternating semiconductor and contact, each with two interfaces and its own orientation of the contact, which takes the strain. The learned potential PET-MAD chose each cell's endings and arrangement. Our DFT code then relaxed all but the semiconductor's middle in r²SCAN (PAW, 480 eV). A barrier joins r²SCAN's Fermi level to the bulk's HSE06 band edges through the electrostatic potential in that middle, with spin–orbit coupling in the valence edge. It and the interface energy are means of the cell's two interfaces. The interface energy is against the bulk semiconductor and the strained contact, whose strain energy is the learned potential's, at the chemical potentials given, which are in the middle of any range that is left free, and against the pure element for any added atoms. That with no reservoir has each cell at the potentials that favour it least, of those that the two crystals allow. A relaxation has settled once its forces are under 0.12 eV/Å and the next step promises under 0.03 eV, or once they are under 0.35 eV/Å and two steps have gained under 0.03 eV.", "check_against_measurements": {"summary": "This method failed its comparison with measurements on such contacts. Against published hole barriers of 38 contacts on bare or terminated diamond, it was 0.62 eV off (root mean square), and 0.31 eV too high on average. The difference between two contacts or terminations was 0.66 eV off, which ties with the 0.67 eV of predicting none. Compounds and interface energies are unchecked. That comparison came before terminated faces were made to keep their order, and a rerun of most of those cases was no better. The calculated gap is 5.30 eV, against a measured 5.47 (as quoted by Baumann and Nemanich, Journal of Applied Physics 83, 2072, 1998). So these values are this method's, and aren't known to be a real contact's.", "properties": {}}, "notes": ["with one cell, the barrier is that of the arrangement found, and another search could give a different one", "every interface is clean and at 0 K; the search lets the outer 3 to 4 Å of each crystal mix, which for a reactive metal can take up most or all of the contact, as that may be only 11 Å thick", "the search is short and can miss the lowest arrangement, and the barriers have no image lowering or band bending", "the k-mesh is shifted to leave out the zone's centre, so states at a band's very edge aren't sampled; a negative barrier means that the Fermi level lies in the band, and its size is rough", "VASP supplied the band edges' small steps from the k-mesh to the true extrema, and the spin–orbit shift"], "electron_barrier_eV": 4.09, "hole_barrier_eV": 1.21, "hse06_band_gap_eV": 5.3, "interface_energy_J_per_m2": 3.97, "interface_energy_with_no_reservoir_J_per_m2": 4.13, "values_are": "means over the cells", "cells_without_a_result": 0, "barrier_standard_error_eV": 0.14, "barrier_standard_error_is": "from the 0.14 eV by which such a contact's cells usually scatter", "chemical_potentials_against_the_elements_eV": {"C": 0.0, "Pt": -0.27, "Ge": -0.54}, "cells": [{"contact_face": "(10-10)", "contact_strains_percent": [6.1, 5.8], "area_angstrom2": 53.8, "formula": "C144Ge18Pt32", "electron_barrier_eV": 4.09, "hole_barrier_eV": 1.21, "interface_energy_J_per_m2": 3.97, "rough_electron_barriers_at_the_semiconductors_upper_and_lower_faces_from_the_field_in_its_middle_eV": [4.16, 4.01], "k_mesh": [4, 4, 1], "largest_force_eV_per_angstrom": 0.154, "relaxation_settled": true, "thickest_mixed_layer_angstrom": 0.0, "contact_atoms": 50, "contact_atoms_over_3.6_angstrom_from_the_semiconductors": 32, "structure_from_the_learned_potential": {"lattice_angstrom": [[0.0, 7.121, 0.0], [-7.553, 0.0, 0.0], [2.794, 1.978, 30.889]], "species": ["Ge", "Ge", "Pt", "Pt", "Pt", "Pt", "Pt", "Ge", "Ge", "Pt", "Ge", "Ge", "Pt", "Pt", "Pt", "C", "C", "C", "C", "C", "C", "C", "C", "C", "C", "C", "C", "C", "C", "C", "C", "C", "C", "C", "C", "C", "C", "C", "C", "C", "C", "C", "C", "C", "C", "C", "C", "C", "C", "C", "C", "C", "C", "C", "C", "C", "C", "C", "C", "C", "C", "C", "C", "C", "C", "C", "C", "C", "C", "C", "C", "C", "C", "C", "C", "C", "C", "C", "C", "C", "C", "C", "C", "C", "C", "C", "C", "C", "C", "C", "C", "C", "C", "C", "C", "C", "C", "C", "C", "C", "C", "C", "C", "C", "C", "C", "C", "C", "C", "C", "C", "C", "C", "C", "C", "C", "C", "C", "C", "C", "C", "C", "C", "C", "C", "C", "C", "C", "C", "C", "C", "C", "C", "C", "C", "C", "C", "C", "C", "C", "C", "C", "C", "C", "C", "C", "C", "C", "C", "C", "C", "C", "C", "C", "C", "C", "C", "C", "C", "Pt", "Ge", "Ge", "Pt", "Pt", "Pt", "Ge", "Ge", "Pt", "Pt", "Pt", "Ge", "Ge", "Pt", "Pt", "Pt", "Pt", "Ge", "Ge", "Pt", "Pt", "Pt", "Pt", "Ge", "Ge", "Pt", "Pt", "Pt", "Pt", "Ge", "Ge", "Pt", "Pt", "Pt", "Pt"], "cartesian_positions_angstrom": [[-1.557, 4.411, -11.881], [-5.309, 4.465, -11.837], [-5.554, 6.995, -11.878], [-1.323, 6.914, -11.673], [-5.537, 2.453, -10.44], [-1.251, 2.347, -10.406], [-3.748, 5.687, -10.33], [-3.342, 0.951, -10.182], [-7.022, 0.362, -9.965], [-1.214, 5.038, -9.445], [-7.168, 3.438, -8.778], [-2.767, 3.411, -8.745], [-1.373, 0.292, -8.416], [-5.071, 0.603, -8.393], [-4.933, 4.252, -8.379], [-7.519, 2.562, -7.002], [-2.529, 2.566, -6.962], [-1.26, 1.736, -6.94], [-6.264, 5.422, -6.936], [-2.487, 6.197, -6.926], [-0.043, 6.192, -6.918], [-3.83, 5.431, -6.918], [-1.26, 5.356, -6.908], [-6.216, 1.784, -6.892], [-3.838, 1.794, -6.869], [-5.053, 6.303, -6.86], [-5.026, 2.708, -6.854], [-7.535, 3.536, -5.725], [-1.248, 4.394, -5.726], [-2.519, 3.548, -5.712], [-6.3, 4.463, -5.686], [0.0, 0.008, -5.671], [-3.765, 4.468, -5.674], [-1.256, 0.884, -5.663], [-2.514, 7.12, -5.667], [-3.779, 0.884, -5.647], [-6.282, 0.884, -5.656], [-5.031, 3.608, -5.641], [-5.032, 0.027, -5.61], [-7.546, 2.666, -4.422], [-1.257, 5.33, -4.418], [-1.259, 1.782, -4.413], [-2.523, 2.67, -4.417], [-6.296, 5.341, -4.405], [-7.552, 6.221, -4.409], [-2.518, 6.223, -4.407], [-3.773, 5.341, -4.401], [-6.292, 1.785, -4.401], [-5.038, 2.689, -4.4], [-3.78, 1.792, -4.396], [-5.034, 6.236, -4.394], [0.0, 0.0, -3.147], [-1.259, 4.451, -3.147], [0.0, 3.561, -3.147], [-1.259, 0.89, -3.147], [-5.036, 0.0, -3.147], [-6.294, 4.451, -3.147], [-5.036, 3.561, -3.147], [-6.294, 0.89, -3.147], [-2.518, 0.0, -3.147], [-3.777, 4.451, -3.147], [-2.518, 3.561, -3.147], [-3.777, 0.89, -3.147], [-6.294, 1.78, -1.888], [0.0, 6.231, -1.888], [-6.294, 5.341, -1.888], [0.0, 2.67, -1.888], [-3.777, 1.78, -1.888], [-5.036, 6.231, -1.888], [-3.777, 5.341, -1.888], [-5.036, 2.67, -1.888], [-1.259, 1.78, -1.888], [-2.518, 6.231, -1.888], [-1.259, 5.341, -1.888], [-2.518, 2.67, -1.888], [-5.036, 3.561, -0.629], [-6.294, 0.89, -0.629], [-5.036, 0.0, -0.629], [-6.294, 4.451, -0.629], [-2.518, 3.561, -0.629], [-3.777, 0.89, -0.629], [-2.518, 0.0, -0.629], [-3.777, 4.451, -0.629], [0.0, 3.561, -0.629], [-1.259, 0.89, -0.629], [0.0, 0.0, -0.629], [-1.259, 4.451, -0.629], [-3.777, 5.341, 0.629], [-5.036, 2.67, 0.629], [-3.777, 1.78, 0.629], [-5.036, 6.231, 0.629], [-1.259, 5.341, 0.629], [-2.518, 2.67, 0.629], [-1.259, 1.78, 0.629], [-2.518, 6.231, 0.629], [-6.294, 5.341, 0.629], [-7.553, 2.67, 0.629], [-6.294, 1.78, 0.629], [-7.553, 6.231, 0.629], [-2.518, 0.0, 1.888], [-3.777, 4.451, 1.888], [-2.518, 3.561, 1.888], [-3.777, 0.89, 1.888], [0.0, 0.0, 1.888], [-1.259, 4.451, 1.888], [0.0, 3.561, 1.888], [-1.259, 0.89, 1.888], [-5.036, 0.0, 1.888], [-6.294, 4.451, 1.888], [-5.036, 3.561, 1.888], [-6.294, 0.89, 1.888], [-1.259, 1.78, 3.147], [-2.518, 6.231, 3.147], [-1.259, 5.341, 3.147], [-2.518, 2.67, 3.147], [-6.294, 1.78, 3.147], [-7.553, 6.231, 3.147], [-6.294, 5.341, 3.147], [-7.553, 2.67, 3.147], [-3.777, 1.78, 3.147], [-5.036, 6.231, 3.147], [-3.777, 5.341, 3.147], [-5.036, 2.67, 3.147], [0.001, 3.556, 4.4], [-5.041, 3.562, 4.397], [-6.298, 4.458, 4.397], [-1.266, 0.886, 4.404], [-6.3, 0.877, 4.403], [-0.01, -0.002, 4.415], [-2.524, 3.568, 4.41], [-3.775, 0.89, 4.406], [-5.033, 0.004, 4.413], [-1.259, 4.446, 4.405], [-3.784, 4.455, 4.413], [-2.522, -0.001, 4.408], [-5.048, 2.632, 5.646], [-7.547, 2.62, 5.644], [-1.275, 1.797, 5.667], [-6.293, 1.738, 5.665], [-2.525, 2.697, 5.666], [-3.775, 1.798, 5.67], [-1.25, 5.325, 5.685], [-0.019, 6.25, 5.686], [-3.787, 5.341, 5.685], [-6.301, 5.41, 5.683], [-5.03, 6.252, 5.685], [-2.513, 6.188, 5.692], [-6.298, 4.366, 6.726], [-7.492, 3.569, 6.832], [-5.1, 3.574, 6.837], [-1.312, 0.875, 6.884], [-3.742, 0.881, 6.892], [-2.529, 0.038, 6.902], [-1.201, 4.404, 6.952], [-3.842, 4.414, 6.946], [-2.525, 3.593, 6.972], [-5.02, 0.046, 6.987], [-0.033, 0.043, 6.985], [-6.304, 0.881, 7.004], [-6.301, 2.5, 8.408], [-0.516, 5.693, 8.407], [-4.52, 5.688, 8.409], [-2.525, 2.116, 8.426], [-2.518, 6.765, 9.206], [-6.295, 4.768, 9.902], [-0.628, 2.672, 9.951], [-4.444, 2.596, 9.972], [-2.595, 4.293, 10.248], [-6.339, 1.734, 11.356], [-2.516, 1.67, 11.384], [-6.279, 6.444, 11.59], [-2.575, 6.311, 11.643], [-4.522, 3.826, 12.26], [-0.572, 3.879, 12.209], [-4.419, 0.233, 12.99], [-0.66, 0.188, 12.922], [-2.522, 2.792, 13.549], [-6.349, 2.744, 13.608], [-2.515, 5.303, 13.858], [-6.333, 5.38, 13.834], [-4.45, 3.592, 15.217], [-0.63, 3.573, 15.253], [-4.412, 6.243, 15.313], [-0.634, 6.423, 15.301], [-2.564, 1.007, 15.227], [-6.239, 0.998, 15.308], [-2.407, 5.396, 16.813], [-6.408, 5.329, 16.797], [-2.54, 2.856, 16.815], [-6.322, 2.773, 16.971], [-4.427, 0.107, 17.625], [-0.604, 0.352, 17.64], [-4.423, 3.898, 18.161], [-0.662, 3.726, 18.362]]}, "structure_relaxed_in_r2scan": {"lattice_angstrom": [[0.0, 7.121, 0.0], [-7.553, 0.0, 0.0], [2.798, 2.543, 30.944]], "species": ["Ge", "Ge", "Pt", "Pt", "Pt", "Pt", "Pt", "Ge", "Ge", "Pt", "Ge", "Ge", "Pt", "Pt", "Pt", "C", "C", "C", "C", "C", "C", "C", "C", "C", "C", "C", "C", "C", "C", "C", "C", "C", "C", "C", "C", "C", "C", "C", "C", "C", "C", "C", "C", "C", "C", "C", "C", "C", "C", "C", "C", "C", "C", "C", "C", "C", "C", "C", "C", "C", "C", "C", "C", "C", "C", "C", "C", "C", "C", "C", "C", "C", "C", "C", "C", "C", "C", "C", "C", "C", "C", "C", "C", "C", "C", "C", "C", "C", "C", "C", "C", "C", "C", "C", "C", "C", "C", "C", "C", "C", "C", "C", "C", "C", "C", "C", "C", "C", "C", "C", "C", "C", "C", "C", "C", "C", "C", "C", "C", "C", "C", "C", "C", "C", "C", "C", "C", "C", "C", "C", "C", "C", "C", "C", "C", "C", "C", "C", "C", "C", "C", "C", "C", "C", "C", "C", "C", "C", "C", "C", "C", "C", "C", "C", "C", "C", "C", "C", "C", "Pt", "Ge", "Ge", "Pt", "Pt", "Pt", "Ge", "Ge", "Pt", "Pt", "Pt", "Ge", "Ge", "Pt", "Pt", "Pt", "Pt", "Ge", "Ge", "Pt", "Pt", "Pt", "Pt", "Ge", "Ge", "Pt", "Pt", "Pt", "Pt", "Ge", "Ge", "Pt", "Pt", "Pt", "Pt"], "cartesian_positions_angstrom": [[-1.282, 4.298, -12.032], [-5.2, 4.572, -11.711], [-5.442, 7.023, -11.892], [-1.397, 6.923, -11.77], [-5.778, 2.506, -10.489], [-1.206, 2.28, -10.419], [-3.653, 6.083, -10.111], [-3.54, 1.351, -10.524], [-7.074, 0.268, -10.092], [-1.19, 5.015, -9.702], [-7.191, 3.521, -8.71], [-2.684, 3.422, -8.741], [-1.314, 0.15, -8.369], [-5.073, 0.649, -8.394], [-4.872, 4.269, -8.424], [-7.518, 2.559, -6.987], [-2.512, 2.554, -6.967], [-1.248, 1.708, -6.94], [-6.274, 5.418, -6.944], [-2.489, 6.192, -6.899], [-0.067, 6.196, -6.91], [-3.829, 5.421, -6.92], [-1.274, 5.372, -6.817], [-6.206, 1.782, -6.902], [-3.829, 1.791, -6.88], [-5.05, 6.31, -6.868], [-5.014, 2.703, -6.847], [-7.534, 3.53, -5.716], [-1.256, 4.374, -5.717], [-2.525, 3.534, -5.71], [-6.297, 4.467, -5.693], [0.002, 0.01, -5.667], [-3.772, 4.469, -5.679], [-1.254, 0.88, -5.654], [-2.519, 7.13, -5.657], [-3.785, 0.886, -5.653], [-6.279, 0.892, -5.652], [-5.029, 3.611, -5.65], [-5.038, 0.026, -5.617], [-7.551, 2.667, -4.419], [-1.257, 5.33, -4.414], [-1.258, 1.78, -4.407], [-2.519, 2.669, -4.417], [-6.298, 5.342, -4.409], [-7.551, 6.223, -4.412], [-2.516, 6.224, -4.408], [-3.769, 5.342, -4.404], [-6.296, 1.79, -4.402], [-5.036, 2.684, -4.399], [-3.775, 1.792, -4.4], [-5.034, 6.229, -4.394], [0.0, 0.0, -3.147], [-1.259, 4.451, -3.147], [0.0, 3.561, -3.147], [-1.259, 0.89, -3.147], [-5.036, 0.0, -3.147], [-6.294, 4.451, -3.147], [-5.036, 3.561, -3.147], [-6.294, 0.89, -3.147], [-2.518, 0.0, -3.147], [-3.777, 4.451, -3.147], [-2.518, 3.561, -3.147], [-3.777, 0.89, -3.147], [-6.294, 1.78, -1.888], [0.0, 6.231, -1.888], [-6.294, 5.341, -1.888], [0.0, 2.67, -1.888], [-3.777, 1.78, -1.888], [-5.036, 6.231, -1.888], [-3.777, 5.341, -1.888], [-5.036, 2.67, -1.888], [-1.259, 1.78, -1.888], [-2.518, 6.231, -1.888], [-1.259, 5.341, -1.888], [-2.518, 2.67, -1.888], [-5.036, 3.561, -0.629], [-6.294, 0.89, -0.629], [-5.036, 0.0, -0.629], [-6.294, 4.451, -0.629], [-2.518, 3.561, -0.629], [-3.777, 0.89, -0.629], [-2.518, 0.0, -0.629], [-3.777, 4.451, -0.629], [0.0, 3.561, -0.629], [-1.259, 0.89, -0.629], [0.0, 0.0, -0.629], [-1.259, 4.451, -0.629], [-3.777, 5.341, 0.629], [-5.036, 2.67, 0.629], [-3.777, 1.78, 0.629], [-5.036, 6.231, 0.629], [-1.259, 5.341, 0.629], [-2.518, 2.67, 0.629], [-1.259, 1.78, 0.629], [-2.518, 6.231, 0.629], [-6.294, 5.341, 0.629], [-7.553, 2.67, 0.629], [-6.294, 1.78, 0.629], [-7.553, 6.231, 0.629], [-2.518, 0.0, 1.888], [-3.777, 4.451, 1.888], [-2.518, 3.561, 1.888], [-3.777, 0.89, 1.888], [0.0, 0.0, 1.888], [-1.259, 4.451, 1.888], [0.0, 3.561, 1.888], [-1.259, 0.89, 1.888], [-5.036, 0.0, 1.888], [-6.294, 4.451, 1.888], [-5.036, 3.561, 1.888], [-6.294, 0.89, 1.888], [-1.259, 1.78, 3.147], [-2.518, 6.231, 3.147], [-1.259, 5.341, 3.147], [-2.518, 2.67, 3.147], [-6.294, 1.78, 3.147], [-7.553, 6.231, 3.147], [-6.294, 5.341, 3.147], [-7.553, 2.67, 3.147], [-3.777, 1.78, 3.147], [-5.036, 6.231, 3.147], [-3.777, 5.341, 3.147], [-5.036, 2.67, 3.147], [0.01, 3.561, 4.398], [-5.032, 3.558, 4.399], [-6.287, 4.453, 4.398], [-1.264, 0.889, 4.407], [-6.294, 0.877, 4.404], [-0.006, 0.005, 4.408], [-2.512, 3.574, 4.405], [-3.767, 0.889, 4.408], [-5.028, 0.008, 4.406], [-1.247, 4.452, 4.409], [-3.777, 4.453, 4.409], [-2.515, -0.006, 4.419], [-5.043, 2.627, 5.643], [-7.545, 2.63, 5.643], [-1.27, 1.805, 5.663], [-6.295, 1.746, 5.658], [-2.517, 2.709, 5.664], [-3.763, 1.804, 5.664], [-1.24, 5.327, 5.69], [-0.01, 6.266, 5.685], [-3.787, 5.326, 5.69], [-6.293, 5.423, 5.68], [-5.02, 6.263, 5.68], [-2.513, 6.177, 5.715], [-6.291, 4.366, 6.723], [-7.492, 3.565, 6.82], [-5.09, 3.56, 6.822], [-1.312, 0.9, 6.884], [-3.721, 0.899, 6.885], [-2.516, 0.047, 6.888], [-1.191, 4.403, 6.948], [-3.838, 4.405, 6.95], [-2.517, 3.595, 6.968], [-4.998, 0.058, 6.982], [-0.031, 0.062, 6.987], [-6.29, 0.893, 6.991], [-6.282, 2.553, 8.388], [-0.472, 5.695, 8.398], [-4.54, 5.696, 8.398], [-2.51, 2.079, 8.405], [-2.505, 6.737, 9.181], [-6.279, 4.897, 9.918], [-0.597, 2.637, 10.015], [-4.461, 2.632, 10.043], [-2.547, 4.244, 10.223], [-6.314, 1.801, 11.416], [-2.534, 1.57, 11.26], [-6.328, 6.518, 11.651], [-2.52, 6.234, 11.702], [-4.497, 4.178, 12.187], [-0.527, 4.17, 12.131], [-4.389, 0.298, 12.98], [-0.681, 0.368, 12.985], [-2.498, 2.977, 13.298], [-6.291, 3.024, 13.491], [-2.449, 5.496, 14.058], [-6.364, 5.564, 13.963], [-4.428, 3.826, 15.127], [-0.638, 3.648, 15.075], [-4.37, 6.575, 15.353], [-0.698, 6.876, 15.412], [-2.617, 1.437, 15.191], [-6.242, 1.338, 15.232], [-2.425, 5.929, 17.007], [-6.39, 5.858, 16.751], [-2.596, 3.299, 16.768], [-6.185, 3.142, 16.85], [-4.334, 0.802, 17.519], [-0.521, 0.746, 17.855], [-4.437, 4.386, 18.106], [-0.592, 4.097, 17.96]]}}], "notes_on_the_results": {"notes": ["the search could add or remove atoms at the chemical potentials given, as if from a reservoir, and the interface energy includes what that gained; had the two crystals been their only source, with pure elements left over, the same cells would give 4.13 J/m², or less if those elements reacted in turn"]}, "run_times": ["structure search with the learned potential PET-MAD (194 atoms): 1,386 s on 16 vCPUs (AMD EPYC).", "r²SCAN relaxation in our DFT code (194 atoms): 639 s on 16 vCPUs (Intel Xeon).", "r²SCAN single point in our DFT code (194 atoms): 592 s on 16 vCPUs (Intel Xeon)."]}